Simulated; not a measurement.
{"formula": "NdAlGe", "space_group": "I4_1md", "property": "sound speeds, the Debye temperature, and rough estimates of the thermal conductivity", "method": {"name": "Christoffel's equation for sound, starting from the crystal as relaxed in rVV10", "program": "VASP 6.6.1", "run_in": "rVV10", "by_quantity": ["Debye temperature, longitudinal speed of sound, transverse speed of sound: rVV10, from the elastic constants"], "in_general": "The elastic constants, from strained cells in the ground state's own method, give the speeds and the Debye temperature. Cahill's model gives the conductivity of a glass, and Slack's formula a rough one for the crystal, with no scattering calculated and the anharmonicity guessed from Poisson's ratio. In our test on 51 measured crystals, with r²SCAN's elastic constants, Slack's was typically off by a factor of 2.6, either way. The ground state's own program gives the stresses. Our own scripts fit the elastic constants to them, and apply the published formulas.", "caveats": ["Our PAW files hold the 4f electrons of Nd in the core, as those of a trivalent ion, so its 4f moments and levels are left out unless a method treats that shell by name."]}, "structure": {"cell": {"a": 4.304, "c": 14.794}, "sites": [["Nd", "4a", 0, 0, 0], ["Al", "4a", 0, 0, 0.4162], ["Ge", "4a", 0, 0, 0.5826]], "relaxed_in": "rVV10", "starting_structure": "a calculated one from the Materials Project"}, "values": {"longitudinal_sound_speed_of_a_polycrystal_in_km/s": 4.83, "shear_sound_speed_of_a_polycrystal_in_km/s": 2.85, "Debye_mean_of_the_sound_speeds_in_km/s": 3.15, "highest_sound_speed_in_any_direction_in_km/s": 5.21, "lowest_sound_speed_in_any_direction_in_km/s": 2.36, "acoustic_impedance_of_a_polycrystal_in_MRayl": 28.5, "Debye_temperature_from_the_elastic_constants_in_K": 330, "least_lattice_thermal_conductivity_at_300_K_by_Cahill's_model_in_W/(m_K)": 0.68, "lattice_thermal_conductivity_at_300_K_by_Slack's_formula_in_W/(m_K)": null}, "notes_on_the_results": {"notes": ["Sound, from the elastic constants by VASP's rVV10: in a polycrystal 4.83 km/s lengthwise and 2.85 in shear, from a bulk modulus of 73.5 GPa, a shear modulus of 48.2 GPa and a density of 5.91 g/cm³. Its acoustic impedance is 28.5 MRayl.", "The three waves' speeds in km/s are 4.34, 3.28 and 2.97 along a; 5.21, 2.97 and 2.97 along c. Over all directions they range from 2.36 to 5.21.", "Debye temperature: 330 K, from a mean speed of 3.15 km/s, which is over the single crystal's directions and weights the slowest waves most.", "Cahill's model gives 0.68 W/(m K) at 300 K for the conductivity that its lattice would have as a glass, which is roughly the least that it could have.", "In rVV10 it is a metal, whose electrons carry and scatter heat, so Slack's estimate is left out."]}, "run_times": {"this_calculation": ["The learned potential PET-OMat, finite-difference Hessian to precondition DFT's relaxation, 4 runs (6 atoms): 8 to 9 s each on 4 vCPUs (Intel Xeon), summing to 33 s.", "VASP, rVV10 relaxation in a fixed cell for the elastic constants, 4 runs (6 atoms, 16×16×16 k-mesh): from 14 min (3 steps) to 52 min (4 steps) on 16 vCPUs (AMD EPYC), summing to 2.1 h.", "Together these used 34 vCPU-hours."]}}